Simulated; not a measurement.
{"formula": "Ni2RuPdAl4", "space_group": "R-3m", "property": "orbital make-up of the electronic states", "method": {"name": "r²SCAN, with Löwdin's projections of the states", "program": "our DFT code", "known_error": "In our tests on 61 crystals, our DFT code and VASP agreed within 0.05 eV on a centre and 1 point on a share nine times in ten, but another choice of orbitals often changes a share by 10 to 60% of itself, and typically moves a centre by 0.1 eV, or by 0.3 for an early metal's d and 0.7 for a metal's p."}, "notes": ["Our DFT code projects the states on free atoms' orbitals, made orthogonal by Löwdin's method, and our own script averages over energy, so counts and shares are approximate.", "A shell's centre is the mean energy of the middle 80% of its filled states, over all its element's atoms, and its marks are the means around their 10% and 90% points. Its count includes its share of the bonds, so a formally empty shell has one too.", "Energies are from the Fermi level, and states are counted down to −12 eV, or −17 for Al 3p. A shell may have gaps between its marks, so its centre is a mean and needn't be a level. Weight in a distant band can pull a mark far out, and the centre too.", "Densities of states are of both spins, and are converged to about 5%, except beside narrow peaks and in dips. Those at the Fermi level are averaged over about 0.1 eV, so beside a steep edge they take in its tail.", "The rest of the states lies in shells that aren't named, such as most elements' outer s, or in no orbital, as between the atoms. Most metals' empty p shells aren't projected on, so their neighbours' counts and shares take in part of that weight."], "structure": {"cell": {"a": 4.158, "c": 20.536}, "sites": [["Ni", "6c", 0, 0, 0.2523], ["Ru", "3a", 0, 0, 0], ["Pd", "3b", 0, 0, 0.5], ["Al", "6c", 0, 0, 0.1232], ["Al", "6c", 0, 0, 0.3738]], "relaxed_in": "r²SCAN", "starting_structure": "a calculated one from the Alexandria database"}, "values": {"filled_shells": {"Ni 3d": {"electrons_per_atom": 8.9, "centre_eV": -2.19, "lower_mark_eV": -3.8, "upper_mark_eV": -1.1}, "Ru 4d": {"electrons_per_atom": 7.7, "centre_eV": -2.72, "lower_mark_eV": -5.4, "upper_mark_eV": -1.0}, "Pd 4d": {"electrons_per_atom": 9.4, "centre_eV": -4.41, "lower_mark_eV": -6.2, "upper_mark_eV": -2.2}, "Al 3p": {"electrons_per_atom": 2.2, "centre_eV": -4.35, "lower_mark_eV": -8.1, "upper_mark_eV": -1.1}}, "states_at_the_fermi_level_per_eV_per_atom": 0.46, "mean_states_per_eV_per_atom_in_ranges_from_the_fermi_level": {"−1.5 to 0 eV": 0.57, "−0.3 to 0 eV": 0.68, "0 to 0.3 eV": 0.31, "0 to 1.5 eV": 0.31}, "shares_at_the_fermi_level_percent": {"Ni 3d": 33, "Al 3p": 28, "Ru 4d": 17, "Pd 4d": 10, "the rest": 12}, "states_at_the_fermi_level_per_eV_per_atom_of_its_element": {"Ni 3d": 0.61, "Ru 4d": 0.64, "Pd 4d": 0.37, "Al 3p": 0.26}}, "ground_state": {"method": "r²SCAN", "program": "our DFT code", "energy_above_hull_meV_per_atom": 64, "magnetic_order": "none"}, "notes_on_the_results": {"notes": ["Within 1.5 eV of the Fermi level the density of states, per eV and atom and averaged over about 0.1 eV, is highest (1.32) at the lower end of that range. Within 1.5 eV of the Fermi level it is lowest (0.22) at −0.70 eV."]}, "run_times": {"this_property": ["Our DFT code, r²SCAN single point with density of states (8 atoms, 10×10×10 k-mesh, 19×19×19 k-mesh for the density of states): 21 s on 16 vCPUs (AMD EPYC)."]}}